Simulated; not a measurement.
{"formula": "AlTi4N3", "space_group": "P6_3/mmc", "property": "a calculation that gave no result", "of": "the optical frequencies, with the atoms that move in each", "method": {"name": "lattice dynamics at Γ, starting from the crystal as relaxed in B3LYP", "program": "our DFT code", "in_general": "The harmonic frequencies at the zone centre of the primitive cell are calculated in the ground state's own method and magnetic order, for a metal or an insulator. They leave out the longitudinal shift, anharmonicity and the rest of the zone, so they can't show that a crystal is stable. Against 15 or more crystals' measurements, r²SCAN's and HSE06's highest frequency was typically 2 or 3% off, more if soft. Our DFT code gives the force constants, or VASP the forces on displaced atoms, from which our own scripts take them. The scripts impose the crystal's symmetry and the acoustic sum rule, and find the modes."}, "notes": ["Its times may leave out other runs that it had begun."], "structure": {"cell": {"a": 2.996, "c": 23.398}, "sites": [["Al", "2c", "1/3", "2/3", 0.25], ["Ti", "4e", 0, 0, 0.1547], ["Ti", "4f", "1/3", "2/3", 0.0541], ["N", "2a", 0, 0, 0], ["N", "4f", "1/3", "2/3", 0.6055]], "relaxed_in": "B3LYP", "starting_structure": "a measured one from the Crystallography Open Database"}, "notes_on_the_results": {"notes": ["It was stopped before it finished."]}, "run_times": {"this_calculation": ["Our DFT code, B3LYP finite-difference Γ-point phonons with their ground state, unfinished (16 atoms, 867 k-points): 10 h on 32 vCPUs (AMD EPYC)."]}}